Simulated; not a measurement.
{"formula": "PdSeS", "space_group": "P2_12_12_1", "property": "second-order optical susceptibility", "method": {"name": "r²SCAN perturbation theory to third order, for the electrons at low frequency with the ions held, on the structure from r²SCAN+rVV10", "program": "The DFT code, with our own scripts for the figures over directions", "known_error": "The error of these figures isn't known, since our tests against measurement counted no such run."}, "notes": ["The response has local fields but no excitons, and keeps r²SCAN's own gap, which is about 0.3 eV on its k-mesh, though a mesh can miss the band edges."], "caution": "Some of these results are doubtful; see the notes after them.", "values": {"powder_d_pm_per_V": null, "largest_d_with_pump_and_harmonic_polarised_alike_pm_per_V": null}, "structure": {"cell": {"a": 5.621, "b": 5.73, "c": 7.647}, "sites": [["Pd", "4a", 0.0207, 0.0075, 0.4997], ["Se", "4a", 0.1239, 0.6139, 0.4061], ["S", "4a", 0.0933, 0.8838, 0.9177]], "relaxed_in": "r²SCAN+rVV10", "starting_structure": "a calculated one from the Materials Project"}, "ground_state": {"method": "r²SCAN+rVV10", "program": "dft", "energy_above_hull_meV_per_atom": 14, "magnetic_order": "none"}, "notes_on_the_results": {"notes": ["This run failed a check, so its figures are only in these notes, as calculated, and aren't given as values. In r²SCAN+rVV10 the gap is only 0.12 eV, under our limit of 0.3 eV, below which a response of third order may be far off.", "d = χ⁽²⁾/2 in pm/V, with x, y and z along a, b and c: d₁₄ = +20.1, and symmetry gives the rest.", "Kurtz and Perry's root mean square over orientations, as for a powder, is 17.0 pm/V. With the pump and its harmonic polarised alike, d reaches 23.2 pm/V, at θ = 55° from z and φ = 45° from x.", "The electrons' refractive index at low frequency is 4.028 for light polarised along a, 3.990 along b and 2.788 along c. Miller's ratio, the powder's d over the cube of the mean susceptibility of 12.3, is 0.009 pm/V. The run bounds its own numerical error at 0.02 pm/V in an entry of d.", "The remaining notes are on the crystal's structure and ground state.", "In r²SCAN+rVV10, a gap as narrow as this crystal's is often half the real one, or less."]}, "run_times": {"this_property": ["r²SCAN DFPT Raman tensors and χ⁽²⁾ with their ground state (12 atoms, 48 k-points, 384-point k-mesh for the density and further k-points of its own for the field's response): 10 min on 16 vCPUs (Intel Xeon)."]}}